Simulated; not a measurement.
{"formula": "InAlTe3", "space_group": "Cc", "property": "piezoelectric response", "method": {"name": "r²SCAN+rVV10, from the Berry phases and stresses of strained cells, the Born charges and the vibrations at Γ, at 0 K, with the response to a field in r²SCAN", "program": "dft", "known_error": "In our tests of r²SCAN on three crystals like wurtzite, d₃₃ was 2 to 20% from the measured one, and a soft crystal's coefficients, or those whose electrons' and atoms' parts largely cancel, can be much further off."}, "notes": ["The coefficients are the independent ones of one domain, in Voigt's notation, with x along a and y in the plane of a and b. e is for a held strain, and d for a free crystal. Both change sign in the inverted crystal.", "The values leave out spin–orbit coupling.", "The remaining notes are on the crystal's structure and ground state.", "The gap in r²SCAN+rVV10 is typically 20 to 30% too narrow, by our tests.", "With spin–orbit coupling a gap in r²SCAN+rVV10 is usually too narrow, so it needn't be nearer the real one than the gap without."], "structure": {"cell": {"a": 7.405, "b": 13.027, "c": 7.349, "beta": 106.73}, "sites": [["In", "4a", 0, 0.2481, 0], ["Al", "4a", 0.0296, 0.4167, 0.5079], ["Te", "4a", 0.3629, 0.0712, 0.6335], ["Te", "4a", 0.3873, 0.4259, 0.6466], ["Te", "4a", 0.4001, 0.2603, 0.0996]], "relaxed_in": "r²SCAN+rVV10", "starting_structure": "a calculated one, made by putting other elements into a structure from the Materials Project or the Crystallography Open Database and relaxing it with the learned potential PET-OMat"}, "values": {"largest_longitudinal_e_C_per_m2": 0.21, "largest_longitudinal_d_pC_per_N": 4.8, "largest_shear_d_pC_per_N": 9.3, "size_of_hydrostatic_d_pC_per_N": 2.7, "largest_longitudinal_g_mV_m_per_N": 50.6, "largest_thickness_coupling_k2_percent": 0.9, "largest_shear_thickness_coupling_k2_percent": 1.0, "largest_clamped_film_e31f_C_per_m2": 0.2, "largest_harvesting_figure_GPa": 0.37, "e_C_per_m2": {"e11": 0.16, "e12": -0.13, "e13": 0.03, "e15": 0.09, "e24": -0.01, "e26": -0.08, "e31": 0.09, "e32": 0.15, "e33": -0.07, "e35": -0.01}, "d_pC_per_N": {"d11": 3.8, "d12": -4.1, "d13": 1.0, "d15": 4.3, "d24": -2.5, "d26": -5.0, "d31": 0.8, "d32": 3.8, "d33": -2.0, "d35": 0.3}, "elastic_constants_GPa": {"C11": 52.2, "C12": 16.6, "C13": 9.9, "C22": 44.0, "C23": 13.3, "C33": 63.0, "C44": 16.9, "C55": 11.3, "C66": 18.8, "C15": 5.2, "C25": -6.2, "C35": -4.3, "C46": -6.1}}, "ground_state": {"method": "r²SCAN+rVV10", "program": "dft", "energy_above_hull_meV_per_atom": 0, "magnetic_order": "none"}, "notes_on_the_results": {"notes": ["The longitudinal e is largest in size along (x, y, z) = (0.94, 0.00, 0.34), at +0.21 C/m². Of that, −0.47 comes from the electrons with the atoms held, and +0.68 from the atoms' shifts.", "A plate's most nearly longitudinal thickness vibration has a coupling k² of up to 0.9%, with the plate's normal along (x, y, z) = (0.93, 0.00, 0.37). Along it, the static permittivity with the cell held is 10.6, and the stiffness against stretching is 53 GPa. A shear thickness vibration's k² is up to 1.0%, with the normal along (x, y, z) = (0.87, 0.49, 0.03). Its motion is along (x, y, z) = (−0.38, 0.73, −0.57), with an e of 0.14 C/m² in size and a stiffness at zero field of 20.5 GPa. The static permittivity along that normal is 10.6.", "In a film that its substrate holds in the plane, the transverse coefficient e₃₁,f, which is the charge on its faces for a stretch in the plane, is up to 0.20 C/m² in size, with the film's normal along (x, y, z) = (−0.79, 0.00, 0.62). With that normal, e₃₁,f is +0.20 C/m² for a stretch along (x, y, z) = (0.00, 1.00, 0.00), against −0.14 for one across that. Of the +0.20, −0.40 comes from the electrons with the atoms held, and +0.60 from the atoms' shifts. The harvesting figure e₃₁,f²/ε is up to 0.37 GPa, with the normal along (x, y, z) = (−0.82, 0.00, 0.57), where the film's relative permittivity is 11.9.", "In size, the largest longitudinal d is 4.8 pC/N, along (x, y, z) = (0.95, 0.00, 0.33). The largest voltage coefficient g of a plate with electrodes on its faces, which is d over the free crystal's permittivity, both along its normal, is 50.6 mV m/N, along (x, y, z) = (0.95, 0.00, 0.31). The largest shear coefficient of any cut is 9.3 pC/N in size, with the field along (x, y, z) = (−0.79, 0.00, 0.61), and the shear in the plane normal to the field. The hydrostatic coefficient, which is the polarisation that an equal pressure on all sides gives, is 2.7 pC/N in size."]}, "run_times": {"this_property": ["r²SCAN+rVV10 finite-difference Γ-point phonons with their ground state (10 atoms, 45 k-points): 2.2 min on 16 vCPUs (Intel Xeon).", "r²SCAN DFPT permittivity and Born charges with their ground state (10 atoms, 45 k-points, 5×5×5 k-mesh for the density and further k-points of its own for the field's response): 5.2 min on 4 vCPUs (Intel Xeon 6975P-C).", "r²SCAN+rVV10 single point with Berry-phase polarisation, 9 runs (10 atoms, 5×5×5 k-mesh): 10 to 27 s each on 16 vCPUs, summing to 3.1 min.", "Together these used 1.7 vCPU-hours."]}}